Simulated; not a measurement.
{"series": "Al0.67Sc0.33N with n Zn on cation sites and n Si on cation sites, in a cell of 48 formula units, stress-free", "what_changes": "the number n", "about": "These values are gathered from the members' own records, and the series may have further members that aren't given here. A pair of members is compared in the methods that have both. The methods disagree on it if two put it in opposite orders, each by more than any stated margin, and it's otherwise too close to tell if one is within that margin. Signs are counted likewise. A percentage is null where the mean size is within the margin. Agreement between methods doesn't show that they're right.", "quantities": [{"quantity": "the rock salt phase's energy over the wurtzite phase's, in meV per formula unit", "methods_and_checks": ["DFT, from structures that the learned potential PET-MAD proposed. Each semilocal functional has its own relaxations, and any other method is a single point on those of r²SCAN+rVV10. Rock salt's cations are always quasi-random. The nearest checks against measurements follow, for r²SCAN+rVV10. The dopant's share past which rock salt is lower than wurtzite, against where it first appears in films: 33% off on 4 values (mark 25%). This missed our marks. It's 49% against 35 to 40% in AlScN, 37% against 58% in ZnMgO, and 19% against 30% in AlCrN."], "members": [{"member": "n = 0 (Al32Sc16N48)", "r²SCAN+rVV10": 101.9, "r²SCAN": 147.4, "PBEsol": 26.4, "LDA": 3.3, "HSE06": 109.0}, {"member": "n = 1 (Al30Sc16SiZnN48)", "r²SCAN+rVV10": 123.5, "r²SCAN": 169.1, "PBEsol": 48.5, "LDA": 25.9, "HSE06": 131.6}, {"member": "n = 2 (Al28Sc16Si2Zn2N48)", "r²SCAN+rVV10": 141.6, "r²SCAN": 187.4, "PBEsol": 67.2, "LDA": 44.9, "HSE06": 150.9}, {"member": "n = 4 (Al24Sc16Si4Zn4N48)", "r²SCAN+rVV10": 182.3, "r²SCAN": 228.2, "PBEsol": 108.3, "LDA": 87.2, "HSE06": 195.1}], "agreement": {"margin": 2.0, "all methods": {"on_each_member's_sign": {"agree": 4, "disagree": 0}, "on_each_pair's_order": {"agree": 6, "disagree": 0}}, "r²SCAN against r²SCAN+rVV10": {"on_each_member's_sign": {"agree": 4, "disagree": 0}, "on_each_pair's_order": {"agree": 6, "disagree": 0}, "mean_difference": 45.7, "mean_absolute_difference_as_percent_of_the_mean_size": 33.3, "mean_absolute_difference_in_changes_between_members_as_percent_of_their_mean_size": 0.5}, "PBEsol against r²SCAN+rVV10": {"on_each_member's_sign": {"agree": 4, "disagree": 0}, "on_each_pair's_order": {"agree": 6, "disagree": 0}, "mean_difference": -74.7, "mean_absolute_difference_as_percent_of_the_mean_size": 54.4, "mean_absolute_difference_in_changes_between_members_as_percent_of_their_mean_size": 2.0}, "LDA against r²SCAN+rVV10": {"on_each_member's_sign": {"agree": 4, "disagree": 0}, "on_each_pair's_order": {"agree": 6, "disagree": 0}, "mean_difference": -97.0, "mean_absolute_difference_as_percent_of_the_mean_size": 70.6, "mean_absolute_difference_in_changes_between_members_as_percent_of_their_mean_size": 4.4}, "HSE06 against r²SCAN+rVV10": {"on_each_member's_sign": {"agree": 4, "disagree": 0}, "on_each_pair's_order": {"agree": 6, "disagree": 0}, "mean_difference": 9.32, "mean_absolute_difference_as_percent_of_the_mean_size": 6.8, "mean_absolute_difference_in_changes_between_members_as_percent_of_their_mean_size": 7.1}}}, {"quantity": "the wurtzite phase's gap, in eV", "methods_and_checks": ["DFT, from structures that the learned potential PET-MAD proposed. Each semilocal functional has its own relaxations, and any other method is a single point on those of r²SCAN+rVV10. The gap counts a defect's level. The nearest checks against measurements follow. The HSE06 gap, against AlScN, AlBN, AlYN and ZnMgO films: 12% off on 13 values (mark 10%); the changes are 39% off; 7 of 8 go the right way. This missed our marks."], "members": [{"member": "n = 0 (Al32Sc16N48)", "r²SCAN+rVV10": 3.7, "r²SCAN": 3.75, "PBEsol": 3.19, "LDA": 3.14, "HSE06": 4.58}, {"member": "n = 1 (Al30Sc16SiZnN48)", "r²SCAN+rVV10": 3.53, "r²SCAN": 3.56, "PBEsol": 3.08, "LDA": 3.04, "HSE06": 4.42}, {"member": "n = 2 (Al28Sc16Si2Zn2N48)", "r²SCAN+rVV10": 3.31, "r²SCAN": 3.34, "PBEsol": 2.89, "LDA": 2.85, "HSE06": 4.2}, {"member": "n = 4 (Al24Sc16Si4Zn4N48)", "r²SCAN+rVV10": 2.77, "r²SCAN": 2.79, "PBEsol": 2.4, "LDA": 2.36, "HSE06": 3.72}], "agreement": {"margin": 0.03, "all methods": {"on_each_member's_sign": {"agree": 4, "disagree": 0}, "on_each_pair's_order": {"agree": 6, "disagree": 0}}, "r²SCAN against r²SCAN+rVV10": {"on_each_member's_sign": {"agree": 4, "disagree": 0}, "on_each_pair's_order": {"agree": 6, "disagree": 0}, "mean_difference": 0.0325, "mean_absolute_difference_as_percent_of_the_mean_size": 1.0, "mean_absolute_difference_in_changes_between_members_as_percent_of_their_mean_size": 3.0}, "PBEsol against r²SCAN+rVV10": {"on_each_member's_sign": {"agree": 4, "disagree": 0}, "on_each_pair's_order": {"agree": 6, "disagree": 0}, "mean_difference": -0.438, "mean_absolute_difference_as_percent_of_the_mean_size": 13.1, "mean_absolute_difference_in_changes_between_members_as_percent_of_their_mean_size": 15.0}, "LDA against r²SCAN+rVV10": {"on_each_member's_sign": {"agree": 4, "disagree": 0}, "on_each_pair's_order": {"agree": 6, "disagree": 0}, "mean_difference": -0.48, "mean_absolute_difference_as_percent_of_the_mean_size": 14.4, "mean_absolute_difference_in_changes_between_members_as_percent_of_their_mean_size": 15.9}, "HSE06 against r²SCAN+rVV10": {"on_each_member's_sign": {"agree": 4, "disagree": 0}, "on_each_pair's_order": {"agree": 6, "disagree": 0}, "mean_difference": 0.903, "mean_absolute_difference_as_percent_of_the_mean_size": 27.1, "mean_absolute_difference_in_changes_between_members_as_percent_of_their_mean_size": 7.0}}}, {"quantity": "the barrier to uniform reversal by the layered hexagonal structure, in meV per formula unit", "methods_and_checks": ["DFT, from structures that the learned potential PET-MAD proposed. Each semilocal functional has its own relaxations, and any other method is a single point on those of r²SCAN+rVV10. A barrier is its top over the starting state, so it leaves out the larger climb from any lower structure on the way. Barriers have no measured values. The nearest checks against measurements follow, for r²SCAN+rVV10. The steepest slope of a uniform reversal's energy against its polarisation, in stress-free cells, against alloy films' coercive fields: 4.0 times as large on 9 values (mark 50%). This missed our marks. In clamped AlScN it's 6 times. Films switch by nuclei and moving walls. That slope's relative changes, against those of coercive fields: the changes are 39% off; 12 of 14 go the right way. This met our marks."], "members": [{"member": "n = 0 (Al32Sc16N48)", "r²SCAN+rVV10": 81.8, "r²SCAN": 91.2, "PBEsol": 52.7, "LDA": 46.0, "HSE06": 80.3}, {"member": "n = 1 (Al30Sc16SiZnN48)", "r²SCAN+rVV10": 87.0, "r²SCAN": 96.4, "PBEsol": 58.0, "LDA": 51.1, "HSE06": 85.8}, {"member": "n = 2 (Al28Sc16Si2Zn2N48)", "r²SCAN+rVV10": 89.2, "r²SCAN": 98.8, "PBEsol": 59.8, "LDA": 52.6, "HSE06": 88.3}, {"member": "n = 4 (Al24Sc16Si4Zn4N48)", "r²SCAN+rVV10": 116.0, "r²SCAN": 126.3, "PBEsol": 82.5, "LDA": 75.2, "HSE06": 115.0}], "agreement": {"margin": 2.0, "all methods": {"on_each_member's_sign": {"agree": 4, "disagree": 0}, "on_each_pair's_order": {"agree": 5, "disagree": 0, "too_close_to_tell": 1}}, "r²SCAN against r²SCAN+rVV10": {"on_each_member's_sign": {"agree": 4, "disagree": 0}, "on_each_pair's_order": {"agree": 6, "disagree": 0}, "mean_difference": 9.68, "mean_absolute_difference_as_percent_of_the_mean_size": 10.3, "mean_absolute_difference_in_changes_between_members_as_percent_of_their_mean_size": 2.8}, "PBEsol against r²SCAN+rVV10": {"on_each_member's_sign": {"agree": 4, "disagree": 0}, "on_each_pair's_order": {"agree": 5, "disagree": 0, "too_close_to_tell": 1}, "mean_difference": -30.2, "mean_absolute_difference_as_percent_of_the_mean_size": 32.4, "mean_absolute_difference_in_changes_between_members_as_percent_of_their_mean_size": 13.2}, "LDA against r²SCAN+rVV10": {"on_each_member's_sign": {"agree": 4, "disagree": 0}, "on_each_pair's_order": {"agree": 5, "disagree": 0, "too_close_to_tell": 1}, "mean_difference": -37.3, "mean_absolute_difference_as_percent_of_the_mean_size": 39.9, "mean_absolute_difference_in_changes_between_members_as_percent_of_their_mean_size": 15.0}, "HSE06 against r²SCAN+rVV10": {"on_each_member's_sign": {"agree": 4, "disagree": 0}, "on_each_pair's_order": {"agree": 6, "disagree": 0}, "mean_difference": -1.15, "mean_absolute_difference_as_percent_of_the_mean_size": 1.2, "mean_absolute_difference_in_changes_between_members_as_percent_of_their_mean_size": 1.9}}}, {"quantity": "the barrier on the lowest free path found, in meV per formula unit", "methods_and_checks": ["DFT, from structures that the learned potential PET-MAD proposed. Each semilocal functional has its own relaxations, and any other method is a single point on those of r²SCAN+rVV10. A barrier is its top over the starting state, so it leaves out the larger climb from any lower structure on the way. On a free path the rows of atoms needn't reverse in step, so its barrier depends on the cell's size. The main method is r²SCAN+rVV10. The other methods have only the saddle that is highest in the main one. Barriers have no measured values. The nearest checks against measurements follow, for r²SCAN+rVV10. The steepest slope of a uniform reversal's energy against its polarisation, in stress-free cells, against alloy films' coercive fields: 4.0 times as large on 9 values (mark 50%). This missed our marks. In clamped AlScN it's 6 times. Films switch by nuclei and moving walls. That slope's relative changes, against those of coercive fields: the changes are 39% off; 12 of 14 go the right way. This met our marks."], "members": [{"member": "n = 0 (Al32Sc16N48)", "r²SCAN+rVV10": 60.0, "r²SCAN": 58.1, "PBEsol": 56.9, "HSE06": 56.9}, {"member": "n = 1 (Al30Sc16SiZnN48)", "r²SCAN+rVV10": 61.6, "r²SCAN": 59.7, "PBEsol": 59.2, "HSE06": 59.9}, {"member": "n = 2 (Al28Sc16Si2Zn2N48)", "note": "Its own record lists a doubt. In LDA no saddle was found near the free path's top, so it has no value there.", "r²SCAN+rVV10": 68.0, "r²SCAN": 65.5, "PBEsol": 64.4, "HSE06": 64.8}, {"member": "n = 4 (Al24Sc16Si4Zn4N48)", "r²SCAN+rVV10": 63.0, "r²SCAN": 60.5, "PBEsol": 58.7, "LDA": 57.2, "HSE06": 59.4}]}, {"quantity": "the polarisation that reverses by the layered hexagonal structure, in μC/cm²", "methods_and_checks": ["DFT, from structures that the learned potential PET-MAD proposed. Each semilocal functional has its own relaxations, and any other method is a single point on those of r²SCAN+rVV10. The nearest checks against measurements follow, for r²SCAN+rVV10. The polarisation, against the remanent one of AlScN, AlBN, AlYN, AlGdN, GaScN and ZnMgO films: 7% off on 15 values (mark 10%); the changes are 37% off; 6 of 6 go the right way. This met our marks."], "members": [{"member": "n = 0 (Al32Sc16N48)", "r²SCAN+rVV10": 110.5, "r²SCAN": 111.3, "PBEsol": 108.4, "LDA": 108.6}, {"member": "n = 1 (Al30Sc16SiZnN48)", "r²SCAN+rVV10": 111.4, "r²SCAN": 112.2, "PBEsol": 109.5, "LDA": 109.8}, {"member": "n = 2 (Al28Sc16Si2Zn2N48)", "r²SCAN+rVV10": 112.6, "r²SCAN": 113.3, "PBEsol": 111.0, "LDA": 111.4}, {"member": "n = 4 (Al24Sc16Si4Zn4N48)", "r²SCAN+rVV10": 112.7, "r²SCAN": 113.4, "PBEsol": 111.2, "LDA": 111.5}], "agreement": {"margin": 0.3, "all methods": {"on_each_member's_sign": {"agree": 4, "disagree": 0}, "on_each_pair's_order": {"agree": 5, "disagree": 0, "too_close_to_tell": 1}}, "r²SCAN against r²SCAN+rVV10": {"on_each_member's_sign": {"agree": 4, "disagree": 0}, "on_each_pair's_order": {"agree": 5, "disagree": 0, "too_close_to_tell": 1}, "mean_difference": 0.75, "mean_absolute_difference_as_percent_of_the_mean_size": 0.7, "mean_absolute_difference_in_changes_between_members_as_percent_of_their_mean_size": 5.1}, "PBEsol against r²SCAN+rVV10": {"on_each_member's_sign": {"agree": 4, "disagree": 0}, "on_each_pair's_order": {"agree": 5, "disagree": 0, "too_close_to_tell": 1}, "mean_difference": -1.77, "mean_absolute_difference_as_percent_of_the_mean_size": 1.6, "mean_absolute_difference_in_changes_between_members_as_percent_of_their_mean_size": 26.9}, "LDA against r²SCAN+rVV10": {"on_each_member's_sign": {"agree": 4, "disagree": 0}, "on_each_pair's_order": {"agree": 5, "disagree": 0, "too_close_to_tell": 1}, "mean_difference": -1.48, "mean_absolute_difference_as_percent_of_the_mean_size": 1.3, "mean_absolute_difference_in_changes_between_members_as_percent_of_their_mean_size": 32.1}}}]}